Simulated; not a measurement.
{"material": "amorphous C₅₁Si₄₀N₉ at 2.881 g/cm³", "nominal_atomic_percent": {"C": 51.0, "N": 9.0, "Si": 40.0}, "how_its_cells_were_made": "Learned potentials (NEPs) cooled 6 melts of about 100 atoms (starting temperature 4100 to 4700 K) at 9.7 to 37 K/ps, at the stated density. Of several coolings of each, the amorphous one of lowest energy was annealed by the learned potential PET-MAD. The amorphous ones were 6 from NEP89. VASP, in r²SCAN+rVV10 without spin, then relaxed each glass's atoms at 0 K. Springs hindered gas molecules from forming while it was hot. The density is an input. So fast a quench leaves far more dangling bonds than a real film has, and the composition may really crystallise or unmix.", "cell": "Number 1 of 6. One cell's values scatter about the glass's.", "atoms_in_the_cell": {"C": 50, "N": 8, "Si": 39}, "structure": {"method": "A learned potential's quench, last relaxed in r²SCAN+rVV10 by our DFT code.", "cubic_cell_side_angstrom": 10.138, "positions_angstrom": {"C": [[6.44, 8.65, 1.01], [6.95, 3.11, 3.86], [6.4, 4.82, 9.49], [9.04, 9.52, 2.87], [0.03, 8.06, 8.42], [9.1, 9.53, 4.23], [8.88, 5.65, 7.6], [5.26, 5.62, 8.89], [7.82, 2.82, 2.83], [5.26, 1.7, 1.15], [1.29, 0.33, 6.41], [9.16, 5.97, 4.07], [3.11, 3.2, 2.95], [3.57, 1.53, 8.32], [2.26, 6.65, 9.98], [0.96, 0.83, 9.38], [4.06, 9.42, 5.85], [1.96, 7.5, 4.69], [3.6, 6.3, 6.52], [6.17, 2.86, 0.83], [6.3, 3.23, 9.45], [4.52, 6.02, 5.5], [8.7, 2.74, 0.72], [8.29, 5.36, 4.98], [3.69, 9.47, 0.38], [7.56, 2.64, 8.72], [9.18, 5.82, 0.61], [4.01, 4.78, 8.5], [2.82, 8.78, 8.03], [0.77, 1.66, 2.62], [7.51, 2.64, 1.43], [5.19, 4.87, 5.17], [6.24, 0.94, 4.76], [1.54, 3.7, 0.22], [8.27, 1.26, 6.37], [10.07, 0.31, 0.17], [6.6, 5.86, 2.49], [1.64, 8.77, 2.46], [8.74, 0.15, 10.03], [5.79, 2.24, 4.17], [8.83, 3.11, 9.46], [5.15, 6.99, 9.01], [6.0, 9.91, 8.66], [8.58, 4.64, 6.34], [1.77, 8.67, 3.9], [3.81, 0.31, 3.36], [3.11, 5.65, 7.61], [1.06, 1.56, 4.14], [1.46, 5.74, 2.4], [7.24, 0.53, 5.58]], "N": [[4.25, 7.74, 2.68], [5.78, 2.8, 6.9], [3.2, 2.61, 5.75], [6.37, 8.4, 4.08], [1.23, 4.47, 5.04], [1.01, 2.98, 7.42], [0.23, 5.53, 7.64], [4.11, 5.02, 1.19]], "Si": [[8.47, 7.6, 7.59], [2.96, 8.02, 6.3], [7.54, 2.99, 6.86], [3.7, 6.73, 3.97], [3.42, 9.18, 2.15], [9.65, 7.65, 0.15], [2.1, 3.04, 4.48], [1.14, 9.57, 8.04], [7.67, 0.75, 8.46], [5.14, 9.68, 4.43], [2.16, 2.42, 1.53], [3.54, 7.9, 9.44], [0.9, 5.94, 4.15], [9.61, 2.93, 2.32], [0.41, 4.71, 1.32], [0.52, 2.7, 9.06], [4.52, 1.89, 2.81], [4.85, 3.12, 5.53], [4.32, 10.0, 7.62], [8.39, 6.21, 2.29], [8.17, 9.06, 1.27], [2.4, 0.13, 4.76], [1.41, 7.27, 1.38], [0.35, 4.26, 6.51], [3.19, 4.99, 2.63], [8.29, 5.0, 9.33], [0.42, 0.0, 1.98], [2.82, 0.93, 9.97], [5.98, 7.67, 2.54], [9.96, 0.76, 5.36], [5.79, 4.74, 1.16], [7.65, 8.84, 5.23], [1.39, 6.6, 8.32], [4.81, 2.97, 8.32], [2.27, 1.86, 7.01], [2.97, 4.93, 10.05], [6.69, 4.92, 4.16], [5.45, 0.03, 0.39], [6.55, 8.14, 9.22]]}}, "density": {"method": "It's an input.", "g_per_cm3": 2.88}, "pressure": {"method": "The static pressure at that density, in r²SCAN+rVV10 by our DFT code.", "known_error": "It was within 1.5 GPa of VASP's in 19 films. It depends on the quench, and isn't a prediction of a deposited film's stress.", "gpa": 0.9}, "thermal_conductivity": {"method": "Calculated by the harmonic theory of Allen and Feldman, in r²SCAN+rVV10 without spin, by our plane-wave PAW DFT code. That relaxed the cell's atoms again at its volume, to 0.003 eV/Å, and found its force constants by perturbation theory, at 500 eV and the k-point (¼, ¼, ¼). They were interpolated to 4×4×4 wavevectors. The long-ranged forces of the Born charges are left out in this cell, where the filled and empty levels at that k-point, which may be a defect's, lie within 0.5 eV, and the levels there are smeared by 0.05 eV. A mode's diffusivity sums its couplings to the others by the heat flux, and we gave that sum's delta function a Gaussian's standard deviation of 1.9 meV, which is four spacings of the lower half of the modes. The modes have Bose–Einstein statistics, and the structure is frozen at every temperature. Anharmonicity, the long free paths of sound waves, any electrons' heat and a film's interfaces are left out.", "known_error": "It failed its check, and can read far too low. For 17 films of silicon nitride, silicon and carbon at room temperature, it gave a median 0.7 of the measured value, and 0.4 to 1.0 for eight in ten. It told them apart no better than one constant does. Hydrogenated silicon came out at a third of the measured value, and a bulk diamond-like carbon at under a tenth. Three carbon films read 0.8 to 1.5 at room temperature, and 0.4 to 0.9 at 100 K.", "cautions": ["Some of these results are doubtful; see the notes after them."], "at_300_k_w_per_m_k": 1.3, "along_x_y_and_z_at_300_k_w_per_m_k": [1.39, 1.15, 1.35], "by_temperature_w_per_m_k": {"100 K": 0.51, "150 K": 0.819, "200 K": 1.04, "250 K": 1.19, "300 K": 1.3, "400 K": 1.43, "500 K": 1.5, "600 K": 1.54}, "notes_on_the_results": {"cautions": ["In this cell, halving or doubling the Gaussian changes the value at 300 K by 13%.", "In this cell, halving or doubling the Gaussian changes the value at 100 K by 28%."]}}, "run_times": ["r²SCAN+rVV10 relaxation, perturbation theory and Allen–Feldman sums in our DFT code (97 atoms): 449 s on 16 vCPUs (AMD EPYC)."]}